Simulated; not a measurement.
{"what": "One H atom of 5 eV hits GaN(0001), with three Cl for every four top Ga atoms, along the normal, as an ion from a plasma would", "aimed_at": "point 1 of an evenly scattered sequence", "series": "Other records change one of the energy, the projectile, the angle, the aim and the surface.", "method": "Born–Oppenheimer dynamics on r²SCAN forces from plane-wave PAW DFT in VASP, at a cutoff of 400 eV, with the PAW files N_GW_new, Ga_d_GW, H_GW and Cl_h, the Γ point, Gaussian smearing of 0.08 eV and no dipole correction. Our script moved the atoms by velocity Verlet, with a varying time step. The slab was relaxed in r²SCAN, to forces of 0.03 eV/Å, and starts at rest, with no thermal or zero-point motion. The H arrives as a neutral atom with 5 eV far from the surface, and stands for an ion that has been neutralised on its way in. It starts spin-polarised, and the total spin is free to change. The atoms at the slab's back are on weak springs, with friction and a mass of at least 16 daltons, so that they take up the shock as a deep solid would. Atoms over 4.1 Å to the side of the first contact have a weaker friction, which takes up what would have spread sideways, unless the projectile has touched them or they're off their sites. Spin-polarised states are tried as atoms come loose. They're also tried every 70 steps while a bond is broken. If a trial's state is lower, and the atom or group that gains the moment is loose, that gets the difference back as motion, having been pulled back by too high a state. Otherwise the difference is lost. Whatever comes clear of the slab is taken out of the cell, and its energy is corrected for the rest of its way by calculating it and the slab apart. The run ends 60 fs after the last atom had 1 eV or was on its way out, or at a limit of time or steps. It goes on for up to 510 fs after the hardest collision while a halogen, or a projectile heavier than He, is driven in and most of the energy is potential, since it may then rebound. If a bond has changed, an atom other than H is over 2 Å from its place, or the slab has gained or lost an atom, it's then relaxed with its back held, which is a sudden quench.", "surface": "The slab was cut from the bulk crystal, with 4 bilayers, and H on three in four of the back's N atoms, which fills its bands. The lowest 2 bilayers and those H are held. The best arrangements from annealing with the learned potential PET-MAD-S were at most 0.01 eV lower in DFT. The slab is undoped, so the field of the crystal's spontaneous polarisation isn't screened by carriers. In the pattern that was calculated for this cell, two Cl in three lean into uneven bridges. For this impact it was thickened by 5.1 Å of its crystal. The cell is Ga₇₂Cl₉N₇₂H₉, over 105 Å², and 16.7 Å thick. Here only 33 atoms count as its back, and the rest are free.", "known_errors": "This is one trajectory, and no yield or mean. The first collision changes smoothly with the aim and the energy, but what leaves and what damage stays can change wholly with a shift of a few tenths of an Å, as a real surface's vibrations would bring. The surface is undamaged, where one under a plasma is soon disordered. The electrons stay in their ground state, so an ion's neutralisation energy and any heating of the electrons are left out. Along the part of its path that lies no more than 1 Å outside the slab, Lindhard and Scharff's formula puts the projectile's loss to them at 0.9 eV (18% of its energy), which is only a rough guide for so slow an atom, and ignores the slab's gap, which should lessen it. The usual cells' sizes and frictions were tested with the learned potential NEP89 and a ZBL repulsion, on 780 impacts of Ar at 25 to 75 eV on 13 surfaces, against cells of about 800 to 1,500 atoms, which for the amorphous ones were wider but no deeper. The projectile's fate was the same in 97%, and the energy that it kept differed by a mean 0.4% of the impact's. Where either cell lost an atom off its top, both lost as many in about 70%. The counts of broken bonds differed by 28% of their mean. This sort of impact hasn't been checked against measurements.", "doubts": ["Some of these results are doubtful; see the notes after them."], "depths": "Depths count down from the host's top, which is the highest atom of its own elements in the slab at rest, outside any loose molecule, and are negative above that. Bonds are judged by distance.", "first_atoms_near_the_line_of_flight_in_r²SCAN": [{"atom": "Cl", "depth_Å": -1.84, "off_the_line_by_Å": 1.42, "bonded_to": "2 Ga", "its_shortest_bond_Å": 2.31, "Bader_charge_e": -0.6}, {"atom": "Ga", "depth_Å": 0.09, "off_the_line_by_Å": 0.16, "bonded_to": "1 Cl and 3 N", "its_shortest_bond_Å": 1.94, "Bader_charge_e": 1.62}, {"atom": "N", "depth_Å": 0.66, "off_the_line_by_Å": 1.7, "bonded_to": "4 Ga", "its_shortest_bond_Å": 1.94, "Bader_charge_e": -1.56}, {"atom": "N", "depth_Å": 0.73, "off_the_line_by_Å": 1.89, "bonded_to": "4 Ga", "its_shortest_bond_Å": 1.94, "Bader_charge_e": -1.57}], "the_hardest_collision": {"about": "The step with the greatest force on the projectile, before anything had left. Its potential energy counts from the slab at rest and the projectile far away, and is a single point in each method on r²SCAN's structures.", "fs": 12.8, "depth_Å": -0.94, "nearest_atom": "Ga", "distance_Å": 1.1, "r²SCAN_force_eV_per_Å": 19.3, "the_projectile's_kinetic_energy_eV": 1.04, "potential_energy_eV": {"r²SCAN": 3.86, "r²SCAN+rVV10": 3.82, "PBEsol": 3.62, "RPBE": 4.08}, "the_methods'_spread": "0.46 eV, which is 9% of the impact's energy"}, "starting_structure": {"about": "36 atoms at and beneath the first contact, relaxed in r²SCAN. All places are in Cartesian Å, with x and y from the aim, and z from the host's top. The line of flight crosses x = y = 0 at z = 4.09.", "cell": [[-5.503, 9.531, 0.0], [-11.006, 0.0, 0.0], [0.0, 0.0, 30.7]], "r²SCAN_gap_on_these_k-points_eV": 2.55, "atoms": ["Cl -2.21 1.53 2.10", "Cl 0.47 -1.34 1.84", "Cl 1.55 1.83 1.84", "Cl 3.76 -0.70 1.84", "Cl -1.69 -3.80 1.80", "Cl -4.04 -1.34 1.80", "Ga 0.18 3.14 0.00", "Ga 0.02 -3.19 0.00", "Ga -2.62 1.54 -0.04", "Ga 2.87 -1.62 -0.08", "Ga 0.11 -0.12 -0.09", "Ga 2.78 1.53 -0.09", "Ga -2.77 -1.63 -0.12", "N -0.75 1.53 -0.66", "N 1.88 -3.18 -0.66", "N 4.64 1.45 -0.66", "N -3.58 3.11 -0.68", "N -0.93 -1.65 -0.73", "N 1.99 3.20 -0.74", "N -3.61 0.01 -0.75", "N -0.88 4.63 -0.75", "N 1.92 -0.07 -0.77", "N -3.58 -3.25 -0.79", "Ga -0.81 1.53 -2.64", "Ga 1.92 -3.23 -2.64", "Ga -3.59 -0.04 -2.68", "Ga -0.86 -1.65 -2.69", "Ga 1.94 3.14 -2.69", "Ga 1.93 -0.06 -2.71", "N -2.64 1.54 -3.31", "N 0.08 -0.07 -3.32", "N 0.10 3.11 -3.33", "N 0.09 -3.23 -3.32", "N 2.84 1.54 -3.33", "N 2.85 -1.66 -3.33", "N -2.68 -1.63 -3.35"]}, "notes_on_the_results": {"doubts": ["The total energy's final error, of 0.06 eV (1% of the impact's energy), is over a tenth of the little that the projectile lost."]}, "run_times": ["r²SCAN relaxation in VASP (162 atoms): 3,050 s on 32 vCPUs (AMD EPYC).", "single points of a free atom or molecule in VASP, in several spin states (r²SCAN) (1 atoms): 30 s on 16 vCPUs (AMD EPYC).", "a leg of a r²SCAN trajectory in VASP, 4 runs (163 atoms): 2,446 to 7,357 s each on 32 vCPUs (AMD EPYC, Intel Xeon).", "single points in VASP (r²SCAN, r²SCAN+rVV10, PBEsol, RPBE), 2 runs (162 to 163 atoms): 408 to 1,396 s each on 32 vCPUs (AMD EPYC).", "single points of a free atom or molecule in VASP, in several spin states (r²SCAN, r²SCAN+rVV10, PBEsol, RPBE) (1 atoms): 65 s on 16 vCPUs (AMD EPYC).", "r²SCAN single point in VASP, with Bader's charges by critic2 (162 atoms): 350 s on 32 vCPUs (AMD EPYC)."]}